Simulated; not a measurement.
{"formula": "Mo3NiPtN", "space_group": "P2_13", "property": "optical response and colour of a metal", "method": {"name": "r²SCAN", "program": "dft", "known_error": "In our tests on 21 metals, its reflectance near 633 nm missed the measured one by 4 percentage points in the median, but by 19 to 28 in copper, TiN and AuAl₂, and in an earlier test by 38 in VN."}, "notes": ["The spectrum is that of independent particles, without local fields or spin–orbit coupling. The free electrons' damping isn't calculated, but taken as 0.1 eV. The transitions between bands are smeared by 0.1 eV, and their lifetimes, which would smooth peaks and dips, are left out.", "A reflectance is a flat surface's at normal incidence, and the colour is that of its mirror reflection in daylight. They and ε are means over polarisations. The film is free-standing and has that mean ε, and the sunlight is AM1.5G. The sphere is far smaller than the wavelength, and a value for a range is a mean over photon energy.", "The lowest plasmon is taken as the first energy at which ε₁ rises through zero with an ε₂ under 2, or under 5 if that zero is sharp."], "values": {"unscreened_plasma_energy_of_free_electrons_eV": 1.4, "lowest_plasmon_eV": null, "interband_onset_eV": null, "reflectance_percent": {"450 nm": 63, "550 nm": 65, "633 nm": 63, "650 nm": 64}, "permittivity_at_633_nm": {"ε1": 2.5, "ε2": 41}, "interband_ε2": {"0.5 eV": 126, "0.75 eV": 72, "1 eV": 58, "1.25 eV": 50, "1.5 eV": 51, "2 eV": 40, "3 eV": 23, "5 eV": 11}, "colour_CIELAB": {"L*": 84, "a*": -1, "b*": 1, "C*": 1}, "sunlight_absorbed_by_an_opaque_piece_percent": 35, "daylight_through_a_10_nm_film_percent": 10, "absorption_of_a_small_sphere_in_water_um2_per_um3": {"400 to 700 nm": 8.5, "700 to 1350 nm": 2.7}, "mean_interband_ε2_from_800_to_2500_nm": 64}, "structure": {"cell": {"a": 6.726}, "sites": [["Mo", "12b", 0.0423, 0.1249, 0.8052], ["Ni", "4a", 0.188, 0.188, 0.188], ["Pt", "4a", 0.5636, 0.5636, 0.5636], ["N", "4a", 0.8737, 0.8737, 0.8737]], "relaxed_in": "r²SCAN", "starting_structure": "a guess, made by putting other elements into another crystal's structure, and relaxing or resizing it with learned potentials"}, "ground_state": {"method": "r²SCAN", "program": "dft", "energy_above_hull_meV_per_atom": 0, "magnetic_order": "none"}, "notes_on_the_results": {"notes": ["The mean ε₁ first rises through zero at 13.26 eV, but with an ε₂ of 2.3 that is too damped to count as a plasmon. With such a loss a zero counts only if its width is under a fifth of its energy, and this one's width is 7.92 eV. The mean ε has no plasmon up to 24 eV.", "The mean ε₂ of the transitions between bands is already over 1 at 0.3 eV, the lowest energy that is looked at, so no onset is given.", "The absorption of a small sphere of it in water has no strong, clear peak between 0.5 and 5 eV, but rises to 50 μm² per μm³ by 5 eV. The sphere's plasmon needs ε₁ near −3.5 and a small ε₂."]}, "run_times": {"this_property": ["r²SCAN single point with independent-particle optics (24 atoms, 250 k-points, 364 bands, k·p interpolation between the k-points): 4.6 min on 4 vCPUs (AMD EPYC)."]}}